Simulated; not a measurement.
{"film": "amorphous InGaZnO₄ of low density (5.53 g/cm³)", "defect": "an added H₂ molecule", "series": "H₂ molecules in amorphous InGaZnO₄ of low density (5.53 g/cm³), from site to site", "method": "Plane-wave PAW DFT in our DFT code, at the one k-point (¼, ¼, ¼) and at the film's own fixed lattice. r²SCAN found the structures, with the middle of a smooth cutoff at 330 eV in the searches and then at 540 eV. HSE06, DD-PBE0 and HISS are single points at those structures, at 510 eV. DD-PBE0 has 1/ε∞ = 0.292 of exact exchange, by the film's calculated ε∞, and HISS is a double range-separated hybrid. An even number of electrons was relaxed without spin, and then tested for a lower magnetic state in r²SCAN, but in the hybrids only at saddles with a narrow gap. \"HSE06, relaxed\" is no single point, but has each structure converged again in HSE06. At each charge DFT relaxed starting structures about the site, and for a full shell that stayed there a learned potential proposed more. The lowest form at the site was taken, which needn't be the lowest in the cell. Where hops were searched, it then settled, step by step, into any lower minimum that it reaches with its electrons kept, either over less than 0.2 eV or, if that minimum is no hop away, by a way no higher than its lowest hop. Values are for the settled form unless they say otherwise. Only intact H₂ was searched, and a split pair may lie lower. Its turning is treated as a harmonic vibration, which is crude in a wide void. A formation energy has the Fermi level at the conduction edge, counts O from ½O₂ and H from ½H₂ at rest, and has Kumagai and Oba's correction for a charge's images. A level (q/q′) is the Fermi level at which those charges tie. Levels are counted from the same method's conduction edge in the perfect cell, with its atoms at rest, so a negative one is in the gap and a positive one in the band. That edge is at Γ, from a 2×2×2 mesh. Electrons that spread over more than a quarter of the atoms are the band's, and give no value. Atoms' shares and charges, lengths and harmonic wavenumbers are r²SCAN's. A free energy adds the ideal gas and three modes for each atom that comes or goes, and no other change in the film's vibrations or edges. To see whether the glass itself had relaxed, each full shell's form was undone, with any missing O put back in the best of up to 25 holes. A form one hop away wasn't, and may include such a gain. It's the end of one of the lowest few hops, and others may end lower. In, Ga and Zn count as bonded to O within 2.65, 2.35 and 2.5 Å, and to H within 2.45, 2.2 and 2.25. A bond to O is broken or made if it passes that by 0.15 Å on both sides. Coordinates are in Å from the O, the vacant site, the H or the middle of two H.", "film's_making": "The film is modelled by 8 cubic, periodic and stoichiometric cells of 168 atoms, with no surface and no hydrogen of their own. A learned potential cooled each from a melt, at 10 K/ps from 1,900 to 700 K, in a swollen box that it then released, which left it less dense, with wider voids. r²SCAN relaxed the cells to zero pressure, though a cube keeps a shear stress of about 1 GPa, and aged them: it put a vacancy (neutral, and +2) or a proton at each O, or a hydride beside each metal atom, relaxed, undid that and relaxed again, and kept any form that was over 0.04 eV lower with no O–O or metal–metal bond. A wider search can still find lower ones. A sputtered or ALD film isn't made so, and its structure may differ.", "known_errors": "At 34 sites r²SCAN's search was repeated with twice the effort and another seed. Of their 60 forms, 49 kept their energy within 0.05 eV. Seven came out lower, by up to 0.4 eV (about 30% of r²SCAN's gap), and four higher, by up to 0.75. Forms in five compositions were relaxed again in cells eight times as large, in r²SCAN at the lower cutoff and with no new search. Some bare vacancies then gave their electrons to the band, and fell by 0.4 to 1.5 eV (30% of r²SCAN's gap or more), so the small cell can hold forms that a film wouldn't. They were all three neutral ones whose filled level lay within 0.3 eV of the conduction edge, three of 13 from there to 0.7, and seven of nine at +1 within 0.6, but none of 13 deeper forms. With electrons kept at the defect, 39 levels moved by 0.05 eV (root mean square; 4% of that gap), and 81 formation energies by 0.06, but 20 others, in which more than five atoms move over 0.5 Å, by 0.18 (15%). At the same structures, 16 r²SCAN levels differed in VASP by 0.04 eV, and 40 formation energies by 0.07 (root mean squares; 3 and 5% of the gap). From each method's conduction edge, 29 levels lay on average 0.57 eV higher in r²SCAN than in the RPA with G₀W₀'s edge, and 0.40 higher in HSE06 (19 and 14% of G₀W₀'s gap). DD-PBE0's and HISS's differed from the RPA's by 2 and 5% of it (root mean squares), though their gaps are 17% wider.", "lab_check": "We found no measured energy of H₂ in such a film, so that is unchecked. In crystalline ZnO, r²SCAN's harmonic H–H stretch was 1.4% under the one that measured lines imply.", "cell": {"atoms": "In24 Ga24 Zn24 O96", "side_Å": 13.27, "film's_density_g/cm³": 5.53}, "site": "cell 6, site 97, an O that was chosen beside its cell's widest void", "cell's_gap_eV": {"r²SCAN": 1.4, "HSE06": 2.57, "DD-PBE0": 3.68, "HISS": 3.44, "HSE06, relaxed": 2.65}, "charges": [{"charge": "0", "starting_structures": "33, of which 2 went to another place or bonding", "hydrogen_is": "H₂", "hydrogen": [{"nearest_O_Å": 2.654, "other_H_Å": 0.747, "Bader_charge_e": 0.0}, {"nearest_O_Å": 2.704, "other_H_Å": 0.747, "Bader_charge_e": 0.0}], "from_the_chosen_site_Å": 4.2, "film's_change": {"furthest_move": "Zn by 0.02 Å"}, "atoms_within_3.5_Å_xyz": "H -0.34 -0.09 0.13; H 0.34 0.09 -0.13; O -2.83 -0.41 0.99; O 2.63 0.48 -1.52; Zn -0.42 -2.93 -0.87; O -0.13 -3.02 1.06; Zn -1.81 -0.68 -2.70; O -2.18 -2.14 -1.39; O -0.09 0.01 -3.39; O -2.62 0.93 -1.97; Zn 3.46 -0.51 -0.03", "H's_wavenumbers_cm⁻¹": [4322, 384, 284, 202, 161, 142], "formation_energy_eV": {"r²SCAN": -0.08, "HSE06": -0.01, "DD-PBE0": -0.01, "HISS": -0.03, "HSE06, relaxed": -0.01}, "to_add_for_a_free_energy_eV": {"for its H, against 0.05 bar of H₂": {"100 °C": 0.49, "250 °C": 0.66, "400 °C": 0.82}}}], "notes": ["At charge 0, it settled outside the places or the bonding that were searched, and the values are for where it went."], "note_on_the_runs": "A run of rough relaxations has up to four, with the time of all and the steps of the longest.", "run_times": ["rough r²SCAN relaxations of a search, in our DFT code, 12 runs (168 to 170 atoms): 54 to 716 s each on 8 vCPUs (AMD EPYC, Intel Xeon).", "relaxations with a learned potential, and not DFT (170 atoms): 7 s on one shared H100.", "r²SCAN relaxation and single point, in our DFT code, 2 runs (168 to 170 atoms): 211 to 300 s each on 8 vCPUs (AMD EPYC).", "single points in HSE06, DD-PBE0, HISS, with the search for lower states, in our DFT code, 2 runs (168 to 170 atoms): 51 to 67 s each on one H200.", "HSE06 relaxation and single point, in our DFT code, 2 runs (168 to 170 atoms): 20 to 23 s each on one H200.", "r²SCAN force constants by finite differences, in our DFT code (170 atoms): 335 s on 8 vCPUs (AMD EPYC).", "the molecule H₂ in each method, in our DFT code (2 atoms): 53 s on one H200.", "single points in r²SCAN, HSE06, DD-PBE0, HISS, with the search for lower states, in our DFT code (168 atoms): 166 s on one H200.", "single points in HSE06, with the search for lower states, in our DFT code (168 atoms): 36 s on one H200."]}